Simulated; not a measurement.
{"formula": "NbNi6Ga", "space_group": "P-6m2", "property": "optical response and colour of a metal", "method": {"name": "r²SCAN", "program": "dft", "known_error": "In our tests on 21 metals, its reflectance near 633 nm missed the measured one by 4 percentage points in the median, but by 19 to 28 in copper, TiN and AuAl₂, and in an earlier test by 38 in VN."}, "notes": ["The spectrum is that of independent particles, without local fields or spin–orbit coupling. The free electrons' damping isn't calculated, but taken as 0.1 eV. The transitions between bands are smeared by 0.1 eV, and their lifetimes, which would smooth peaks and dips, are left out.", "A reflectance is a flat surface's at normal incidence, and the colour is that of its mirror reflection in daylight. They and ε are means over polarisations. The film is free-standing and has that mean ε, and the sunlight is AM1.5G. The sphere is far smaller than the wavelength, and a value for a range is a mean over photon energy. The dip is the lowest clear local minimum from 390 to 750 nm, and its place is only rough.", "The lowest plasmon is taken as the first energy at which ε₁ rises through zero with an ε₂ under 2, or under 5 if that zero is sharp. The strongest peak of energy loss can lie far higher. Over 8 eV ε₁ often grazes zero, so the plasmon can be many eV wide, and another zero could have counted. Its energy hasn't been tested against measurement."], "structure": {"cell": {"a": 5.08, "c": 4.135}, "sites": [["Nb", "1a", 0, 0, 0], ["Ni", "3j", 0.503, 0.497, 0], ["Ni", "3k", 0.8276, 0.1724, 0.5], ["Ga", "1d", "1/3", "2/3", 0.5]], "relaxed_in": "r²SCAN", "starting_structure": "a calculated one from the Alexandria database"}, "values": {"unscreened_plasma_energy_of_free_electrons_eV": 2.19, "least_unscreened_plasma_energy_over_polarisations_eV": 1.79, "polarisation_of_plasmon_and_onset": "along c", "lowest_plasmon_eV": 16.23, "interband_onset_eV": null, "reflectance_percent": {"450 nm": 60, "550 nm": 61, "633 nm": 63, "650 nm": 64}, "permittivity_at_633_nm": {"ε1": -3.0, "ε2": 36}, "dip_in_reflectance": {"wavelength_nm": 460, "reflectance_percent": 60}, "interband_ε2": {"0.5 eV": 58, "0.75 eV": 67, "1 eV": 65, "1.25 eV": 42, "1.5 eV": 39, "2 eV": 34, "3 eV": 22, "5 eV": 8.3}, "plasmonic_quality_−ε1/ε2_at_633_nm": 0.08, "colour_CIELAB": {"L*": 82, "a*": 1, "b*": 1, "C*": 1}, "sunlight_absorbed_by_an_opaque_piece_percent": 37, "daylight_through_a_10_nm_film_percent": 13, "width_of_hyperbolic_range_eV": 0.0, "absorption_of_a_small_sphere_in_water_um2_per_um3": {"400 to 700 nm": 9.8, "700 to 1350 nm": 3.1}, "mean_interband_ε2_from_800_to_2500_nm": 55}, "ground_state": {"method": "r²SCAN", "program": "dft", "energy_above_hull_meV_per_atom": 75, "magnetic_order": "none"}, "notes_on_the_results": {"notes": ["The free electrons' plasma energy is 2.19 eV (1.8 across c and 2.8 along c). The plasmon is given for light polarised along c, where the crystal conducts best. That polarisation's ε₁ first rises through zero at 0.28 eV, but with an ε₂ of 71 that is too damped to count as a plasmon. The lowest zero that is sharp, or has little loss, is the plasmon at 16.23 eV.", "Up to 8 eV, the mean ε₂ of the transitions between bands has a local peak of 68 at 0.7 eV. For light polarised along c, the ε₂ of the transitions between bands is already over 1 at 0.3 eV, the lowest energy that is looked at, so no onset is given. A clear window, in which it stays under 1 just above the plasmon, is looked for only where the plasmon lies under 5 eV.", "At 633 nm, depending on the polarisation, it reflects 66% across c and 57% along c, a contrast of 10 points by the unrounded values.", "The absorption of a small sphere of it in water has no strong, clear peak between 0.5 and 5 eV, but rises to 65 μm² per μm³ by 5 eV. The sphere's plasmon needs ε₁ near −3.5 and a small ε₂.", "From 2.13 eV to 2.83 eV, ε₁ is negative for one polarisation and positive for another, and that is the widest of several such stretches. But to count as hyperbolic it has to be larger in size than ε₂ in both, and no such range is 0.05 eV wide. Within that stretch it comes nearest at 2.68 eV, where ε is −8.0 + 23i across c and 6.2 + 23i along c.", "The remaining notes are on the crystal's structure and ground state.", "The crystal lies 75 meV per atom above another structure of this formula, one built by analogy with a form of TaNi₆Ga, in space group P4/mmm."]}, "run_times": {"this_property": ["r²SCAN single point with independent-particle optics (8 atoms, 891 k-points, 135 bands, k·p interpolation between the k-points): 3.2 min on 4 vCPUs (Intel Xeon)."]}}